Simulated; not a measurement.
{"formula": "Cs2PdSeS", "space_group": "Imm2", "property": "refractive index and optical absorption", "method": {"name": "r²SCAN+rVV10 by independent particles, moved to HSE06's gap, without excitons, local fields, phonons or spin–orbit coupling", "program": "dft", "known_error": "In our tests on 54 crystals with direct gaps over 1.2 eV, it missed the refractive index measured below the gap by 3% on average, while Abbe numbers were about a quarter too high, and absorption near the edge was often only half the measured."}, "notes": ["The onsets share the error of HSE06's gap. In our tests on nine compounds of Pd, Pt or Ir without moments, none an oxide, fluoride or chloride, HSE06 missed the measured gap by 0.3 eV on average, either way.", "Coordinates of k are in the reciprocal axes of the conventional cell.", "The remaining notes are on the crystal's structure and ground state.", "The gap in r²SCAN+rVV10 is typically 20 to 30% too narrow, by our tests."], "values": {"refractive_index_at_long_wavelengths": 2.35, "electronic_permittivity": 5.54, "refractive_index_at_589_nm": 2.58, "refractive_index_at_589_nm_by_polarisation": {"along a": 3.01, "along b": 2.14, "along c": 2.5}, "birefringence_at_long_wavelengths": 0.587, "birefringence_at_589_nm": 0.871, "abbe_number": null, "onset_of_direct_absorption_at_1_per_μm_eV": 2.72, "onset_above_band_gap_eV": 0.67, "onset_of_direct_absorption_at_10_per_μm_eV": 3.07, "direct_absorption_at_589_nm_per_μm": 0, "efficiency_of_an_ideal_solar_cell_0.5_μm_thick_by_direct_absorption_percent": 6.5}, "structure": {"cell": {"a": 3.763, "b": 10.495, "c": 7.627}, "sites": [["Cs", "4d", 0, 0.1915, 0], ["Pd", "2a", 0, 0, 0.4805], ["Se", "2b", 0, 0.5, 0.1949], ["S", "2b", 0, 0.5, 0.7835]], "relaxed_in": "r²SCAN+rVV10", "starting_structure": "a calculated one from the Open Quantum Materials Database"}, "ground_state": {"method": "r²SCAN+rVV10", "program": "dft", "energy_above_hull_meV_per_atom": 5, "magnetic_order": "none"}, "notes_on_the_results": {"notes": ["Every transition is moved up by 0.91 eV, which makes the least direct gap 2.51 eV, as in HSE06. The band gap in HSE06 is 2.04 eV, and without phonons nothing is absorbed between the two.", "The transition across r²SCAN+rVV10's least direct gap, at the zone-boundary point k = (0.5, 0.5, 0.5), is forbidden or nearly so: its Kane energy 2|p|²/m is under 0.01 eV. The first transition at that point whose mean Kane energy is 1 eV or more lies 2.05 eV higher.", "The polarisations' onsets lie close together: their spread, from where one reaches 1 per μm to where all do, is 0.06 eV.", "Up to 10 eV, the mean ε₂, smoothed by 0.1 eV, has peaks of 8.5 at 3.5 eV, 5.6 at 5.2 eV and 5.6 at 5.9 eV.", "The mean index rises by 0.2691 from 656 to 486 nm, for an Abbe number of 5.9, which doesn't count, since the crystal absorbs at or near those wavelengths.", "Sunlight (AM1.5G) offers 13.6 mA/cm² above the band gap of 2.04 eV, of which a film 500 nm thick on a mirror, with no reflection at its front, absorbs 4.1 by direct transitions. With only the radiative loss of a perfect absorber with that gap, a film's efficiency would be 6.5%. With so indirect a gap a real film also absorbs with a phonon's help, as silicon does, and could be far more efficient."]}, "run_times": {"this_property": ["HSE06 single point with band energies (5 atoms, 135 k-points, bands at 8 k-points): 11 s on 16 vCPUs (AMD EPYC).", "r²SCAN+rVV10 single point with independent-particle optics (5 atoms, 135 k-points, 62 bands, k·p interpolation between the k-points): 38 s on 4 vCPUs (Intel Xeon).", "r²SCAN+rVV10 single point with independent-particle optics (5 atoms, 135 k-points, 1 k-point for the optics, 16 empty bands): 20 s on 4 vCPUs (Intel Xeon).", "Together these used 6.8 vCPU-minutes."]}}